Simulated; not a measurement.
{"formula": "K3EuV2O8", "space_group": "P2_1/m", "property": "lattice thermal conductivity", "of": {"temperature_K": 300}, "method": {"name": "the phonons' Boltzmann equation with three-phonon, four-phonon and isotope scattering but none by spins, and wave-like tunnelling between branches, on forces from r²SCAN", "program": "The DFT code, phono3py 4.13 and FourPhonon 1.3, with our own scripts for the force constants", "known_error": "In our tests near 300 K, some in PBEsol, crystals that were too anharmonic for this method or had imaginary modes came out at 0.3 to 4 times the measured value."}, "notes": ["The crystal is taken as perfectly ordered, and any mixing of its elements on one kind of site, as in a solid solution, would usually lower the conductivity, and greatly if their masses differ widely.", "The forces are those of the ferromagnetic state that was calculated, at 0 K. Heat that the spins carry is left out, and so is their scattering of phonons. That scattering would lower the lattice's part, above all where the spins are disordered. In our test at 300 K, MnF₂, MnO and MnTe, and NiO and Fe₂O₃ with a U, came out at 0.7 to 1.4 times their measured conductivities, but Cr₂O₃ at 3.4 times.", "An element's sites are numbered in the order in which the structure lists them.", "Wavevectors q are in the reciprocal axes of the conventional cell.", "The remaining notes are on the crystal's structure and ground state.", "r²SCAN puts Eu's filled 4f levels too high, which narrows the gap of a compound of divalent Eu or closes it, and its volume can be 5% too small. It also binds trivalent Eu too weakly, by about 0.6 eV for each Eu atom beyond its usual error, in our test against measurement.", "Beside the open 4f shell of trivalent Ce, Eu or Yb, the gap in r²SCAN usually opens at the 4f levels, and was 4 to 8 times too narrow in our tests on five oxides.", "r²SCAN can choose the wrong magnetic order, or give one to a crystal that really has none."], "caution": "Some of these results are doubtful; see the notes after them.", "values": {"conductivity_W_per_m_K": null}, "structure": {"cell": {"a": 7.498, "b": 5.94, "c": 9.831, "beta": 90.68}, "sites": [["K", "2e", 0.0027, 0.25, 0.192], ["K", "2e", 0.313, 0.25, 0.9198], ["K", "2e", 0.8638, 0.25, 0.5825], ["Eu", "2e", 0.5082, 0.25, 0.2874], ["V", "2e", 0.312, 0.25, 0.5753], ["V", "2e", 0.7405, 0.25, 0.9097], ["O", "2e", 0.2031, 0.25, 0.4222], ["O", "2e", 0.5296, 0.25, 0.5327], ["O", "2e", 0.6669, 0.25, 0.0747], ["O", "2e", 0.9635, 0.25, 0.9071], ["O", "4f", 0.2607, 0.0138, 0.6684], ["O", "4f", 0.3375, 0.5128, 0.1725]], "relaxed_in": "r²SCAN", "starting_structure": "a calculated one from the Materials Project"}, "ground_state": {"method": "r²SCAN", "program": "dft", "energy_above_hull_meV_per_atom": 0, "magnetic_order": "ferromagnetic", "kind_of_order_is_decided_in_this_method": false}, "notes_on_the_results": {"notes": ["The conductivity isn't settled, since the calculation gives its phonons a mean width of 12.3% of their frequencies, which is too wide for the method, whose limit is 8%. That width may be the method's error, since the crystal has stiff bonds, with phonons up to 931 cm⁻¹, and where such bonds swing, as in a molecular ion, this method can overstate four-phonon scattering. Without four-phonon scattering, whose calculated rates are unsure once they are so high, the mean width would be 5.3%. The fitted force constants give no imaginary phonon.", "The solution itself came to 0.70 W/(m K), as a mean over directions. That and the figures below may be far off, and count as no values. In our tests, crystals that were too anharmonic mostly came out at 0.4 to 0.9 times their measured conductivities, but CuI at 4 times. The force constants were fitted to the forces in 70 randomly displaced supercells, with Born charges found by perturbation theory with PBEsol+U, on the crystal as relaxed in that, with a U of 8.8 eV on Eu and 2.4 eV on V.", "By direction, the solution came to 0.56 W/(m K) along a, 0.80 along b and 0.75 along c.", "The heat capacity is 2.10 MJ/(m³ K). In displacements as large as classical thermal motion's, the cubic forces are 16% of the harmonic ones. The strongest bonds set that figure, which says little of a loosely held atom. Over all the modes, most of which carry little heat, the phonons' widths are on average 12.3% of their frequencies, and would be 5.3% without four-phonon scattering. Four-phonon collisions make 40% of the scattering of those that carry the heat.", "Half of the heat is carried by phonons below 69 cm⁻¹, and nine tenths below 379, in a spectrum that reaches 931 and whose widest gap runs from 432 to 754. Half is carried by free paths of over 0.82 nm, in modes that hold 3.3% of the heat capacity. Half is carried by phonons that are faster than 1.6 km/s, and half by those that live longer than 0.67 ps. These medians follow whichever modes still carry the heat, so more scattering can raise them.", "By frequency, in steps of 100 cm⁻¹ from zero, the shares of the heat are 60, 18, 5, 10, 2, 0, 0 and 2%, with 4% above 800. By branch, counted from the lowest at each wavevector, the first 6 carry 9, 23, 13, 3, 2 and 1%, and the other 78 together 50%.", "These are the 8 modes with the largest shares of the heat on this mesh of 175 wavevectors, each with its number of equivalent wavevectors, its frequency, speed and lifetime, and their joint share: branch 3 at q = (0, 0, 1/5), ×2, 36 cm⁻¹, 5.1 km/s, 3.0 ps, 4.9%; branch 2 at q = (0, 0, 1/5), ×2, 16 cm⁻¹, 2.4 km/s, 11 ps, 4.1%; branch 2 at q = (0, 1/7, 1/5), ×4, 31 cm⁻¹, 2.9 km/s, 3.1 ps, 3.5%; branch 2 at q = (0, 1/7, 0), ×2, 19 cm⁻¹, 2.5 km/s, 6.7 ps, 3.4%; branch 2 at q = (1/5, 0, −1/5), ×2, 32 cm⁻¹, 2.9 km/s, 3.5 ps, 2.0%; branch 2 at q = (1/5, 1/7, 0), ×4, 34 cm⁻¹, 2.4 km/s, 2.4 ps, 2.0%; branch 1 at q = (0, 1/7, 1/5), ×4, 25 cm⁻¹, 2.3 km/s, 2.5 ps, 1.7%; branch 2 at q = (1/5, 0, 0), ×2, 20 cm⁻¹, 2.3 km/s, 3.0 ps, 1.5%. The modes nearest Γ also stand for the longer waves that the mesh misses, so their shares, and those of the lowest frequencies, depend on the mesh. The four-phonon rates are sampled at random, so the lifetime and share of a mode that is scattered mostly that way can be far off.", "It would be 39% higher without four-phonon scattering, the same with one isotope of each element, and the same by relaxation times, which treat every collision as resisting the flow. Tunnelling between modes gives 64% of it, or 0.45 W/(m K), which is left out of the shares of the heat above. Our own correction for the longest sound waves, which phono3py's mesh samples poorly, gives 4% of the conductivity. In grains of 100 nm, whose walls scatter every phonon, it is 0.69 W/(m K), or 99% as much. That includes 0.45 W/(m K) of tunnelling, which was calculated again with the walls' scattering added to the modes' widths. Of the heat in those grains, tunnelling aside, half is carried below 75 cm⁻¹ and nine tenths below 382, and the lowest three branches carry 42%. With tunnelling, the conductivity within such a grain is 0.56 W/(m K) along a, 0.79 along b and 0.73 along c. Tunnelling isn't calculated again for the mean values without four-phonon scattering and with one isotope of each element, but is held at 0.45 W/(m K).", "By the fitted force constants, the lowest optical mode at Γ is 42 cm⁻¹, moving the atoms mostly along b, with 69% of its kinetic energy on O (37% on O2 and 24% on O5), 12% on K and 11% on V; and the lowest mode of the waves that double the cell, at q = (0, 0, 1/2), is 24 cm⁻¹, moving the atoms mostly along b, with 42% of its kinetic energy on Eu, 32% on O (15% on O4), 15% on V (12% on V2) and 11% on K (10% on K2). Under 40 cm⁻¹ the fit can be off by tens of cm⁻¹, and can hide a weak instability. A mode can be low because its atoms are heavy, so these shares needn't show which atom is held most loosely.", "At 300 K its phonons are strongly damped. Heat then also shifts their frequencies, which is left out, and can change the value by a third or more. The widths and the four-phonon share may be too high, and the conductivity too low, since the crystal has stiff bonds, with phonons up to 931 cm⁻¹, and where such bonds swing, as in a molecular ion, this method can overstate four-phonon scattering.", "A separate calculation of its harmonic spectrum, by frozen waves, found no imaginary mode at its own wavevectors.", "The remaining notes are on the crystal's structure and ground state.", "Learned potentials relaxed some other structures of this formula and put them higher, and DFT didn't calculate them, so one may still be lower.", "Its Eu has a moment of about 6 μB, which marks it as trivalent, or nearly so. The real trivalent ion has no moment in its ground state, since its orbital moment, which is left out here, cancels its spin. r²SCAN also puts its one empty majority-spin 4f level at or just above the Fermi level, which closes any real gap or makes it far too narrow.", "The magnetic order is undecided, since the lowest states are too close to rank with confidence.", "The gap depends on the order: in r²SCAN and on the same k-points, another state, with opposed spins and no net moment, has a gap that is 0.09 eV wider."]}, "run_times": {"this_property": ["Drawing of randomly displaced supercells: 5 s on 4 vCPUs (Intel Xeon).", "r²SCAN single point, 74 runs (spin-polarised): from 32 s (112 atoms, 4 k-points) to 8.6 min (140 atoms, 9 k-points) on 16 vCPUs, summing to 3.0 h.", "PBEsol+U single point, 3 runs (28 atoms, spin-polarised): from 18 s (24 k-points) to 2.6 min (90 k-points) on 4 vCPUs (Intel Xeon), summing to 3.5 min.", "PBEsol+U search for the lowest filling of the orbitals (28 atoms, 8 k-points, spin-polarised, light settings): 4.2 min on 4 vCPUs (Intel Xeon 6975P-C).", "PBEsol+U relaxation (28 atoms, 24 k-points, spin-polarised, 6 steps): 2.0 min on 4 vCPUs (Intel Xeon 6975P-C).", "PBEsol+U single point with band energies (28 atoms, 90 k-points, bands at 74 k-points, spin-polarised): 27 s on 16 vCPUs (AMD EPYC).", "PBEsol+U single point with band energies (28 atoms, 90 k-points, bands at 40 k-points, spin-polarised): 3.0 min on 4 vCPUs (Intel Xeon Platinum 8124M).", "PBEsol+U DFPT permittivity and Born charges with their ground state (28 atoms, 36 k-points, 144-point k-mesh for the field's response in a reduced basis, spin-polarised): 14 min on 16 vCPUs (Intel Xeon).", "phono3py and FourPhonon, phonon Boltzmann transport with three-phonon scattering and randomly sampled four-phonon processes, after a fit of force constants to given forces (28 atoms, 175 three-phonon q-points): 8.4 min on 16 vCPUs (AMD EPYC).", "Together these used 55 vCPU-hours."]}}